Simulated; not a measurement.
{"formula": "C9H11AlO2Se", "space_group": "P-1", "property": "band gap", "method": {"name": "HSE06, without phonons or spin–orbit coupling, but for the values that name the coupling", "program": "dft", "known_error": "In our tests on crystals of molecules or rare-gas atoms, HSE06's gap was 2 to 4.6 eV narrower than our G₀W₀'s and 3.8 narrower than one measured band gap, though 0.3 above one edge of absorption."}, "notes": ["Coordinates of k are in the reciprocal axes of the conventional cell."], "caution": "The crystal's structure or ground state is in some doubt; see the notes after the results.", "values": {"band_gap_eV": 4.72, "gap_type": "indirect", "valence_top_at": "zone-boundary point k = (0.5, 0, 0)", "conduction_bottom_at": "Γ", "least_direct_gap_eV": 4.81, "least_direct_gap_at": "Γ", "band_gap_with_spin_orbit_eV": 4.72}, "structure": {"cell": {"a": 7.13, "b": 8.011, "c": 9.633, "alpha": 100.35, "beta": 90.86, "gamma": 109.13}, "sites": [["Al", "2i", 0.2138, 0.1096, 0.3618], ["H", "2i", 0.0133, -0.0158, 0.1172], ["H", "2i", 0.0387, 0.6972, 0.0563], ["H", "2i", 0.0818, 0.2196, 0.1581], ["H", "2i", 0.1181, 0.9138, 0.7611], ["H", "2i", 0.3209, 0.8236, 0.9169], ["H", "2i", 0.4286, 0.5694, 0.3323], ["H", "2i", 0.2922, 0.3135, 0.8123], ["H", "2i", 0.3441, 0.182, 1.0179], ["H", "2i", 0.4274, 0.8207, 0.5391], ["H", "2i", 0.4284, 0.7001, 0.6753], ["H", "2i", 0.4631, 0.9324, 0.717], ["C", "2i", 0.0168, 0.2504, 0.5811], ["C", "2i", 0.0305, 0.0981, 0.2039], ["C", "2i", 0.1863, 0.6984, 0.0863], ["C", "2i", 0.2176, 0.6286, 0.2036], ["C", "2i", 0.3449, 0.7681, 0.0075], ["C", "2i", 0.4051, 0.624, 0.241], ["C", "2i", 0.5007, 0.1712, 0.3575], ["C", "2i", 0.4378, 0.3082, 0.8399], ["C", "2i", 0.4673, 0.2356, 0.9557], ["O", "2i", 0.1209, 0.8959, 0.4214], ["O", "2i", 0.1691, 0.2689, 0.5119], ["Se", "2i", 0.0047, 0.4697, 0.6908]], "relaxed_in": "r²SCAN+rVV10", "starting_structure": "a measured one from the Crystallography Open Database"}, "ground_state": {"method": "r²SCAN+rVV10", "program": "dft", "energy_above_hull_meV_per_atom": 284, "band_gap_eV": 3.86, "magnetic_order": "none"}, "notes_on_the_results": {"notes": ["Spin–orbit coupling doesn't change the gap in r²SCAN on this structure, and so is taken not to change HSE06's.", "The remaining notes are on the crystal's structure and ground state.", "The crystal's relaxation moved far from the starting structure.", "Its volume ends 7% smaller than in the measured structure from which it began. The calculation leaves out thermal and zero-point expansion."]}, "run_times": {"this_property": ["HSE06 single point with band energies (48 atoms, 12 k-points, bands at 6 k-points): 28 s on 16 vCPUs (AMD EPYC).", "r²SCAN single point, 2 runs (48 atoms): 8 s (24 k-points) and 27 s (80 k-points) on 16 vCPUs.", "r²SCAN single point with band energies, 2 runs (48 atoms, 24 k-points): 12 s (bands at 29 k-points) and 18 s (bands at 106 k-points) on 16 vCPUs (AMD EPYC).", "r²SCAN+SOC single point with band energies (48 atoms, 24 k-points, with a search for the band edges over many further k-points): 18 s on 16 vCPUs (AMD EPYC).", "Together these used 30 vCPU-minutes.", "Of these, the runs added for a study of the band edges with spin–orbit coupling (methods run: r²SCAN, r²SCAN+SOC) used 22 vCPU-minutes.", "A calculation may also rest on runs that weren't added for it."]}}